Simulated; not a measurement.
{"formula": "Sr5Ca3Mn5Ti3O24", "space_group": "P1", "property": "magnetic ground state among collinear orders", "method": {"name": "r²SCAN+U (U = 1.7 eV on Mn and 1.4 eV on Ti)", "program": "dft", "known_error": "On oxides and halides with a U in our tests, it told rightly whether a magnet has a net moment or is an antiferromagnet in 158 of 184, missed measured ordered moments by 0.3 μB on average, and gave an order to 10 of 11 that really have none. Its competing phases and elements may have used any of our builds. Put on one zero, their energies agreed within 0.13 meV per atom in nine of ten, but about one magnetic run in fifty ended in another state."}, "notes": ["The moments are spins alone, and a site's is that within a sphere whose radius is about 0.4 of its atom's shortest bond.", "A label such as Mn1 counts that element's sites, in the structure's order.", "In our tests on oxides, the gap in r²SCAN with a U missed measured ones by 0.5 eV on average, and was about as often too wide as too narrow."], "caution": "Some of these results are doubtful; see the notes after them.", "values": {"magnetic_order": "ferrimagnetic", "kind_of_order_is_decided_in_this_method": false, "net_moment_μB_per_formula_unit": 3.0, "magnetisation_T": 0.079, "site_moments_μB": {"Mn1": -2.53, "Mn2": 2.53, "Mn3": -2.53, "Mn4": 2.52, "Mn5": 2.54}, "list_of_orders": [{"order": "the ground state's order (spins opposed in all of the Mn3–Mn4 pairs at 3.76 Å, all of the Mn1–Mn2 pairs at 3.76 Å, all of the Mn1–Mn4 pairs at 3.79 Å, all of the Mn1–Mn5 pairs at 3.82 Å and all of the Mn1–Mn2 pairs at 3.86 Å)", "energy_meV_per_magnetic_atom": -33}, {"order": "spins opposed in all of the Mn3–Mn4 pairs at 3.76 Å, all of the Mn1–Mn2 pairs at 3.76 Å, all of the Mn1–Mn4 pairs at 3.79 Å, half of the Mn1–Mn5 pairs at 3.82 Å and all of the Mn1–Mn2 pairs at 3.86 Å", "energy_meV_per_magnetic_atom": -33}, {"order": "spins opposed in all of the Mn3–Mn4 pairs at 3.76 Å, all of the Mn1–Mn2 pairs at 3.76 Å, all of the Mn1–Mn4 pairs at 3.79 Å, none of the Mn1–Mn5 pairs at 3.82 Å and all of the Mn1–Mn2 pairs at 3.86 Å", "energy_meV_per_magnetic_atom": -31}, {"order": "parallel spins", "energy_meV_per_magnetic_atom": 0}]}, "structure": {"cell": {"a": 7.64, "b": 7.618, "c": 7.624, "alpha": 89.99, "beta": 90.2, "gamma": 90.01}, "sites": [["Sr", "1a", 0, 0, 0], ["Sr", "1a", -0.004, 1.0007, 0.5004], ["Sr", "1a", 0.4972, 0.4964, 0.0099], ["Sr", "1a", 0.4893, -0.0006, 0.5005], ["Sr", "1a", 0.4872, -0.0002, 0.0029], ["Ca", "1a", 0.0123, 0.4976, 0.5101], ["Ca", "1a", 0.0128, 0.4966, 1.0187], ["Ca", "1a", 0.4984, 0.4953, 0.5092], ["Mn", "1a", 0.2476, 0.2514, 0.2565], ["Mn", "1a", 0.2478, 0.7449, 0.2565], ["Mn", "1a", 0.2471, 0.745, 0.7543], ["Mn", "1a", 0.247, 0.2517, 0.7543], ["Mn", "1a", 0.7483, 0.2508, 0.2563], ["Ti", "1a", 0.7502, 0.2517, 0.7533], ["Ti", "1a", 0.7482, 0.7446, 0.2571], ["Ti", "1a", 0.7502, 0.7452, 0.7539], ["O", "1a", 0.0024, 0.2376, 0.7387], ["O", "1a", 0.0035, 0.7228, 0.2767], ["O", "1a", 0.0029, 0.7599, 0.7329], ["O", "1a", 0.2201, 0.4983, 0.7754], ["O", "1a", 0.2258, 0.759, 0.0057], ["O", "1a", 0.2291, -0.0007, 0.2712], ["O", "1a", 0.2639, 0.2767, 0.5051], ["O", "1a", 0.231, 0.2377, 0.006], ["O", "1a", 0.2612, -0.0011, 0.7395], ["O", "1a", 0.2708, 0.72, 0.5053], ["O", "1a", 0.2653, 0.4981, 0.2375], ["O", "1a", 0.4924, 0.2677, 0.7636], ["O", "1a", 0.4927, 0.7297, 0.7692], ["O", "1a", 0.4931, 0.7634, 0.2375], ["O", "1a", 0.4962, 0.2314, 0.2409], ["O", "1a", 0.7242, 0.4942, 0.292], ["O", "1a", 0.7322, 0.7785, 0.5032], ["O", "1a", 0.7358, -0.001, 0.7829], ["O", "1a", 0.7664, 0.2857, 0.0081], ["O", "1a", 0.7355, 0.2178, 0.4996], ["O", "1a", 0.7712, 0.7112, 0.0046], ["O", "1a", 0.7655, 0.0029, 0.2257], ["O", "1a", 0.7599, 0.4981, 0.711], ["O", "1a", 0.999, 0.2788, 0.2735]], "relaxed_in": "r²SCAN+U (U = 1.7 eV on Mn and 1.4 eV on Ti)", "starting_structure": "a calculated one from the Alexandria database"}, "ground_state": {"method": "r²SCAN+U", "program": "dft", "energy_above_hull_meV_per_atom": 31}, "notes_on_the_results": {"notes": ["By their coarse meshes of k-points, the list's energies can be several meV off.", "The crystal's relaxation moved far from the starting structure.", "The magnetic order is undecided, since the lowest states are too close to rank with confidence. One of them has opposed spins and no net moment, and the values are for another. Spins are opposed in all of the Mn3–Mn4 pairs at 3.76 Å and in all of the Mn1–Mn2 pairs at 3.76 Å. The pairs that O bridges at over 140° are Mn–O–Mn at 3.76 to 3.86 Å (164 to 171°), all opposed.", "No state is clearly lower than this one, of those found from 62 collinear starts. The list's distances and energies, per Mn, are from rougher runs with fewer k-points, on one structure close to the final one. With the two compared states relaxed and with the full k-points, this state lies 30 meV per Mn below parallel spins. The list leaves out further states, from −30 up."]}}